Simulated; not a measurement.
{"formula": "Ti2VPd", "space_group": "P4/mmm", "property": "Bader charges", "method": {"name": "r²SCAN, with Bader's analysis of the density", "program": "our DFT code", "known_error": "In our tests on over 100 crystals, our DFT code's and VASP's mean charges of an element differed by 0.01 e in the median, and by about 0.3 e at most, in perchlorates, where our DFT code's match a calculation with all the electrons."}, "notes": ["A Bader charge is not an oxidation state: in a salt it's usually smaller, and in an alloy it also counts how the atoms share the space.", "Our own script averages the atoms' charges, and gives any maximum of the density on a bond between two like atoms of a non-metal or metalloid to those atoms.", "Electrons between the atoms, as in an electride, count as an atom's unless the density has a maximum there.", "The remaining notes are on the crystal's structure and ground state.", "A non-collinear magnetic order, of which none was calculated, may be lower.", "r²SCAN can give a metal moments that are too large, or that the real one lacks, and can choose the wrong order."], "caution": "The crystal's structure or ground state is in some doubt; see the notes after the results.", "structure": {"cell": {"a": 3.129, "c": 6.278}, "sites": [["Ti", "2g", 0, 0, 0.2406], ["V", "1c", 0.5, 0.5, 0], ["Pd", "1d", 0.5, 0.5, 0.5]], "relaxed_in": "r²SCAN", "starting_structure": "a calculated one from the Open Quantum Materials Database"}, "values": {"mean_charges_e": {"Ti": 0.98, "V": -0.47, "Pd": -1.49}, "mean_basin_volumes_Å3": {"Ti": 11.7, "V": 16.4, "Pd": 21.6}}, "ground_state": {"method": "r²SCAN", "program": "our DFT code", "energy_above_hull_meV_per_atom": 0, "magnetic_order": "antiferromagnetic"}, "notes_on_the_results": {"notes": ["The remaining notes are on the crystal's structure and ground state.", "In its magnetic order, a distortion strains the crystal by up to 0.2% and shifts atoms by up to 0.04 Å, which is averaged out in the structure that is given."]}, "run_times": {"this_property": ["Our DFT code, r²SCAN single point with Bader charges (16 atoms, 864 k-points, spin-polarised): 3.2 min on 16 vCPUs (AMD EPYC)."]}}